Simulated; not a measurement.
{"film": "Pt", "face": "Pt(111)", "precursor": "Pt(CH3)2(CO)2", "co_reactants": ["O3"], "about": "A calculated cycle of thermal atomic layer deposition (ALD), in growth on one face of the film itself, so it says nothing of nucleation on another material. Its values are calculated, and use a measurement only where they say so. The precursor and the process may never have been tried, and volatility wasn't calculated. * marks an adsorbed species, (g) a gas and (s) a solid. Formulas show which atoms are joined, and no multiple bonds.", "caveat": "In rev-vdW-DF2's tests of this slab with Cl, CO and an adatom, a finer k-mesh than the energies' moved an energy of adsorption by up to 0.02 eV (1.5%), a wider cell (where the site was the same) by 0.03 eV (1.7%), and more held layers by 0.04 eV (2.7%), where the percentages are of those energies' mean size.", "series": ["Thermal ALD on Pt(111) with O3, in which the metal's precursor changes", "Thermal ALD on Pt(111) from Pt(CH3)2(CO)2, in which the co-reactant changes", "Thermal ALD from Pt(CH3)2(CO)2 and O3, in which the film or its face changes"], "conditions": "Pt(CH3)2(CO)2 at 10 Pa for 2 s, then O3 at 100 Pa for 10 s, each followed by 5 s in vacuum.", "method": {"slab": "The slab was cut from the crystal at rev-vdW-DF2's lattice (a = 3.954 Å), and is 6.8 Å thick, with its lowest 50% of atoms held.", "dft": "Plane-wave PAW DFT in our DFT code. Each adsorbed fragment and each step was calculated alone on a slab about 11 to 14 Å wide. Learned potentials proposed poses and paths, and rev-vdW-DF2 gave the structures and the adsorbates' harmonic vibrations. r²SCAN+rVV10, optB88-vdW and RPBE are single points on those. optB88-vdW is close kin to rev-vdW-DF2, so their agreement shows little. RPBE has no dispersion, and can leave a molecule unbound on those structures, which acts as a false barrier to its landing, so its kinetics means little for bulky precursors.", "network": "The steps were listed by rule: the loss of each ligand, the scissions of small fragments, chosen transfers of H and of ligands, and the ways to volatile products. A step outside that list may be faster. A metal complex or silane that any of our cycles doses is taken only in the pose in which it lands, even where a step makes it on the face. Some have a form that is lower by 0.2 to about 2 eV, so such a step can be far too slow. No step here joins C* to C2*, which can matter. ", "rates": "Harmonic transition-state theory, on the adsorbates' own modes less a saddle's lowest, with those under 50 cm⁻¹ raised to that, and ideal gases with their full entropy. There's no tunnelling, and equivalent paths count once. Diffusion and a molecule's landing in its adsorbed state are assumed to have no barrier. An atom joins or leaves a solid, with no barrier, as a bare adatom. On a flat face a lone one usually lies well above the solid, so the last ligand may leave more easily at a real step or island. A metal atom can also do so with one of the face's O, as at a kink, and in a further run with one halogen. Either can give etching, which may or may not be real. Where DFT's layers of a compound film's own elements, or of Al or Zn, gather into islands, atoms also pass straight between those and the solids, which can speed etching as well as growth, though a step's values are a lone adatom's. Other atoms first have to leave theirs.", "simulation": "Our own mean-field rate equations, with 15 sites a nm² and nothing fitted to measurements, ran from the clean face for up to 100 cycles. Residues can go on building up for thousands, so even a growth that isn't marked as still changing may later fall, or stop. By-products never return, one with a metal, Si or B but no C or H leaves no faster than its vapour pressure in that functional allows (where it isn't also a reactant, and the calculated solids and 100 Pa of O2 can make it up; RPBE's is often many powers of ten above the others', and can give false etching), and the face keeps its structure. In a cycle, residues stay on top and block the face, and a solid that their chemical potentials favour is only noted. The precursor was also run by itself, on the steps that all its cycles on this face share, and once more with its metal's carbides, nitrides, oxides and phosphides free to grow and one atomic layer of the film within reach. Any carbon of its own can also become graphite, with no barrier, in a third such run, and in no other. In those three its own O, and its N except on a nitride, are crowded as its other fragments are. No other solid has a surface of its own, so the model can miss the growth of an oxide that ends a real window. The cycles ended sooner only where they repeated exactly, or were very slow to integrate. Any others are marked as still changing if their deposit varied by over 5% plus 0.005 atoms a nm² in the last 30, unless they swing. A swing's mean can depend on the time steps. Bare foreign adatoms that are under 1e-20 a site name no solid, unless the face also holds islands of them, or bare carbon chains.", "crowding": "A fragment's binding weakens as in DFT's layers of it, or of one with the same two or more atoms other than H, and steeply beyond the densest, which a small cell can make too sharp for a large ligand. Any other, and NH3, is raised by the layer's spreading pressure times its van der Waals footprint, and if it's volatile by at most its binding. Any attraction in DFT's layers is left out, unless single atoms gather into islands. A gas with a calculated vapour pressure counts as volatile above 1e-4 Pa, a sharp switch that can itself start or stop the growth. Only this cycle's own layers lend their curves, so another cycle on this face may crowd the same fragment differently. A molecule that may lie on top of the layer takes almost no room, so one that evaporates slowly can pile up past a layer. A metal complex's saddle is raised as its reactants are, and any other by the mean of its two sides. There are no hydrogen bonds between unlike species, so NH3 and H2O are hindered too much. In 5678 of our rev-vdW-DF2 calculations of a fragment or a saddle in a layer of another, made after this rule was chosen, the mean rise was 0.52 eV, and 0.80 eV by this rule, whose mean error was 0.50 eV (77% of the rises' mean size). 40% of those layers were of O, CO, Cl or F, and 75% on pure metals. A full layer can jam, since a step's products need their whole size in it, which can give a false lack of growth. Growth can be very sensitive to those sizes: making one residue 7% smaller cut one cycle's a hundredfold, and giving fragments that differ only in H their own sizes, in place of one, moved some onsets by over 200 K, in several functionals alike. The model also assumes that H crowds only H, that bare metal atoms crowd only each other, that a co-reactant's own O, N, halogen, Si, B, Al or Zn species crowd only each other (but for O beside a halide or oxide precursor), and that all the rest crowd each other. In DFT's layers those groups do crowd each other. The assumption stands in for a real layer's defects and for reactions on top of it, so the groups' amounts can add up to more than a real face holds. One further run has a single group."}, "checks_against_measurements": ["This model missed our pass mark against published processes (70% of each outcome right, and temperatures within 50 K, better than guessing their median and 75% in order). So did an earlier version, whose cases guided its changes. It ran at its own doses, on flat faces, and is fitted to no case, but wasn't built blind to any. Growth counted, self-limited or not, at any temperature that the paper tried, unless one foreign solid stayed favoured. The figures are rev-vdW-DF2's. Its new cases are too few for a pass. Of 6 processes that grew the metal, it grew it in 3, but all of those are just old cases with one more dose. In 6 that grew an oxide or a nitride, it grew no metal, but nothing else either. For 7 precursors, its temperatures of decomposition were a mean 219 K from the published ones (42% of the absolute temperature; +162 K with its sign), or 120 K (23%; +40 K) if their carbon can become graphite, against 85 K for guessing their median. Many of the published ones are only upper bounds, and one is disputed. On the old cases, which are no test of the changes, it grew the metal in 19 of the 24 that did (RPBE in 4, and rev-vdW-DF2 in 2 if every adsorbate crowds every other), and wrongly in 3 of the 11 that didn't. It was off by 78 K (16%; +58 K) in 18 lowest reported temperatures of growth, against 47 K for guessing, and by 267 K (50%; +255 K) in 8 of decomposition, or 126 K (24%; +37 K) with graphite, against 86 K. Temperatures outside 50 to 650 °C count as those ends, and without graphite 9 of the 15 precursors didn't decompose below 650 °C. Most of the processes that grew the metal burn the ligands of Ru, Rh or Ir, and none confirms the model's growth from a chloride, or of a silicide or an aluminide.", "The model also missed our pass mark on published processes for Co, Cu, Ni, Pt, W and four nitrides, with no silicide or aluminide among them. They were listed beforehand, but the model was then changed after runs on closely related cycles, and a few weren't calculated. In rev-vdW-DF2 it grew the metal in 13 of 15 that did (7 if every adsorbate crowds every other, and 4 in RPBE), though two of those were only a Cu precursor's own decomposition. The count stayed at 13 until more of nitrogen's steps were added, which made it 14, but that came after these results had been seen, so the gain is no test. It grew the metal in just 2 of 12 more that had been set aside as poorer tests. It grew a conducting nitride in 2 of 10 that did, and only from 450 °C. Of 28 that gave an oxide, another nitride or nothing, it wrongly grew the conductor in 11 (4 with that crowding), and nothing in 14. With O₂ or O₃ as the only co-reactant, all 12 processes of Co, Cu, Ni and W really gave oxides, but it gave the metal in 7. It was off by a mean 122 K (23% of the absolute temperature; +89 K with its sign) in 11 lowest reported temperatures of growth, most of all on the nitrides, against 79 K for guessing their median. In 11 temperatures of decomposition, many only bounds and none on Cu or Ni, it was off by 264 K (51%; +264 K), or 135 K (26%; +84 K) with graphite, against 66 K. Those figures count as 650 °C the 2 that didn't grow below that, and the 7 that didn't decompose (1 with graphite).", "Against the tabulated enthalpies of 26 whole reactions of 12 precursors (halides, carbonyls and RuO₄), for each molecule of precursor, the mean absolute error was 1.57 eV (47% of the mean size) in rev-vdW-DF2, 1.59 (47%) in r²SCAN+rVV10, 1.94 (57%) in optB88-vdW and 1.76 (52%) in RPBE. Every one was too far uphill in every method, so the methods' spread doesn't show this error. VASP repeated three of them in all but RPBE, and was a further 0.05 to 0.36 eV uphill (2% to 13% of the error). In rev-vdW-DF2, 93 differences between them of over 0.3 eV (5.1 on average) were 15% off, and 95% had the right sign. So rev-vdW-DF2 missed our pass mark (0.5 eV and 15%). For 3 that burn two precursors' ligands, the mean absolute error was 5.53 eV (8.9% of the mean size) in rev-vdW-DF2, 4.46 (7.1%) in r²SCAN+rVV10, 5.67 (9.1%) in optB88-vdW and 4.88 (7.8%) in RPBE. So rev-vdW-DF2 missed our pass mark (the same).", "Against 15 barriers of small molecules on Ru, Rh, Ir and NiAl, derived from measurements (three are those of functionals that match molecular beams, one of them RPBE), the mean absolute error was 0.41 eV (46% of the mean size) in rev-vdW-DF2, 0.50 (55%) in r²SCAN+rVV10, 0.35 (39%) in optB88-vdW and 0.16 (18%) in RPBE. On average rev-vdW-DF2 put the 7 from the gas 0.56 eV (77%) too low, the 5 splittings on the surface 0.29 eV (31%) too low and the 3 recombinations 0.28 eV (22%) too high. In rev-vdW-DF2, 29 differences between them of over 0.2 eV (0.87 on average) were 58% off, and 86% had the right sign. So rev-vdW-DF2 missed our pass mark (0.2 eV and 25%, with differences under 50% off and 85% right in sign). RPBE met it. Trends between faces are barely tested. No measured case had a halogen, a precursor or a large ligand, or was on Mo or a silicide.", "Against 9 binding energies of H, O and small molecules on Ru, Rh and Ir, derived from measurements, the mean absolute error was 0.33 eV (29% of the mean size) in rev-vdW-DF2, 0.49 (43%) in r²SCAN+rVV10, 0.33 (29%) in optB88-vdW and 0.29 (25%) in RPBE. In rev-vdW-DF2, all of them were too strong. RPBE's error is mostly that of NH₃ and two alkanes, which it binds too weakly or not at all. In rev-vdW-DF2, 7 differences between them of over 0.2 eV (0.61 on average) were 25% off, and 100% had the right sign. So rev-vdW-DF2 missed our pass mark (0.2 eV and 25%, with differences under 50% off and 85% right in sign). Trends between faces are barely tested. No measured case had a halogen, a precursor or a large ligand, or was on Mo or a compound."], "this_network": {"fragments": 51, "steps": {"with a saddle": 97, "with no saddle on their lowest proposed path": 4, "with an estimated top": 2, "left out for want of a value": 1}, "layers": 10, "left_out": ["CH3OH* → CH3* + OH*"]}, "how_steps_are_given": "Each functional's list is the reaction energy and the barrier (electronic, in eV), and log10 of the rate constant per second at 200, 300 and 400 °C. All are for the bare face, and count from reactants that lie apart, so crowding changes them. A rate is the constant times each reactant's coverage, and a landing's is for one site at its dose's pressure. The bonds and the prefactor are rev-vdW-DF2's, and the prefactor goes with the electronic barrier at 300 °C. The lists of fastest steps rank only scissions, chosen transfers and desorption, and not additions or most other reverse steps, which may be faster.", "cycle": {"simulation": "rev-vdW-DF2's at 100 °C", "outcome": "self-limited growth", "its last cycle's balance for each Pt atom, to two figures, without traces but with side reactions, which an endless supply of gas can make huge": "Pt(CH3)2(CO)2(g) + 92000 O3(g) → Pt(s) + 3 CO2(g) + 0.074 C2H2(g) + 140000 O2(g) + 0.81 CH4(g) + 1.3 H2O(g)", "route": "One closed route along that cycle's net flows, for one unit of Pt. Others run beside it, so its net reaction needn't be the balance.", "net": {"reaction": "Pt(CH3)2(CO)2(g) + 5 O3(g) → Pt(s) + 3 CO2(g) + 5 O2(g) + CH4(g) + H2O(g)", "electronic energy, and free energy at 200, 300 and 400 °C with each gas at 1 bar, in eV": {"rev-vdW-DF2": [-19.02, -21.24, -21.73, -22.19], "r²SCAN+rVV10": [-21.47, -23.69, -24.17, -24.64], "optB88-vdW": [-19.2, -21.41, -21.9, -22.36], "RPBE": [-19.28, -21.5, -21.98, -22.45]}, "agreement": "The functionals agree on the sign at 300 °C, where they differ by up to 2.44 eV, or 11% of its mean size.", "by_other_methods": {"about": "Enthalpy at 298 K, partly from measurement. The gases and the solid's free atoms are in each method, in Gaussians, with rev-vdW-DF2's vibrations. The atoms condense by their elements' measured enthalpies of sublimation (CRC Handbook, 2000), and a compound forms from its elements in rev-vdW-DF2. It has no spin–orbit coupling, whose lowering of a heavy atom would put deposition further downhill. No rate or simulation uses it. Against the tabulated enthalpies of 12 reductions of gaseous halides and oxides by H₂, the mean absolute error was 0.46 eV (20% of the mean size) in ωB97M-V, 0.55 (23%) in ωB97M(2) and 0.35 (15%) in CCSD(T). So ωB97M-V missed our pass mark (0.5 eV and 15%). On the 26 reactions by which the slabs' methods were checked, the mean absolute error was 0.72 eV (21% of the mean size) in ωB97M-V, 0.85 (25%) in ωB97M(2) and 0.32 (9.4%) in CCSD(T). On the 3 that burn ligands, the mean absolute error was 1.68 eV (2.7% of the mean size) in ωB97M-V, 1.68 (2.7%) in ωB97M(2) and 0.32 (2.1%) in CCSD(T) (on the 1 that gave a value). No scored case had Rh or Ir.", "enthalpy_at_25_°C_eV": {"CCSD(T)": -20.77, "ωB97M-V": -22.69, "ωB97M(2)": -22.05}}}, "doses": [{"dose": "Pt(CH3)2(CO)2", "sum": "Pt(CH3)2(CO)2(g) + 5/2 O* → Pt(s) + 2 CO2(g) + CH4(g) + 1/2 H2O(g) + CH*", "steps": [{"step": "Pt(CH3)2(CO)2(g) → Pt(CH3)2(CO)2*", "rev-vdW-DF2": [-2.74, 0.0, 3.7, 3.6, 3.6], "r²SCAN+rVV10": [-3.23, 0.0, 3.7, 3.6, 3.6], "optB88-vdW": [-2.74, 0.0, 3.7, 3.6, 3.6], "RPBE": [-1.11, 0.0, 3.7, 3.6, 3.6]}, {"step": "Pt(CH3)2(CO)2* → Pt(CH3)2(CO)* + CO*", "rev-vdW-DF2": [-0.3, 0.1, 12.1, 12.3, 12.5], "r²SCAN+rVV10": [-0.38, 0.07, 12.5, 12.7, 12.7], "optB88-vdW": [-0.23, 0.11, 12.0, 12.2, 12.4], "RPBE": [-0.32, 0.09, 12.3, 12.5, 12.6], "bonds_at_the_saddle": "Pt–C 2.56 Å", "log10_prefactor": 13.2}, {"step": "Pt(CH3)2(CO)* → Pt(CH3)2* + CO*", "rev-vdW-DF2": [-0.24, 0.25, 9.9, 10.4, 10.7], "r²SCAN+rVV10": [-0.27, 0.19, 10.6, 11.0, 11.2], "optB88-vdW": [-0.21, 0.23, 10.1, 10.5, 10.9], "RPBE": [-0.26, 0.27, 9.7, 10.2, 10.6], "bonds_at_the_saddle": "Pt–C 2.80 Å", "log10_prefactor": 12.6}, {"step": "Pt(CH3)2* → Pt(CH2)(CH3)* + H*", "rev-vdW-DF2": [-0.33, 0.55, 7.8, 8.6, 9.2], "r²SCAN+rVV10": [-0.51, 0.45, 8.9, 9.5, 9.9], "optB88-vdW": [-0.2, 0.69, 6.3, 7.4, 8.1], "RPBE": [-0.09, 0.78, 5.4, 6.6, 7.5], "bonds_at_the_saddle": "C–H 1.46 Å", "log10_prefactor": 13.4}, {"step": "Pt(CH2)(CH3)* → Pt(CH3)* + CH2*", "rev-vdW-DF2": [0.39, 0.75, 5.1, 6.5, 7.4], "r²SCAN+rVV10": [0.35, 0.76, 5.0, 6.3, 7.3], "optB88-vdW": [0.41, 0.77, 4.9, 6.2, 7.2], "RPBE": [0.43, 0.86, 4.0, 5.5, 6.6], "bonds_at_the_saddle": "Pt–C 2.56 Å", "log10_prefactor": 13.0}, {"step": "CO* + O* → CO2*", "times": "2", "rev-vdW-DF2": [-0.09, 1.02, 2.1, 4.0, 5.4], "r²SCAN+rVV10": [0.17, 1.14, 0.8, 3.0, 4.5], "optB88-vdW": [-0.21, 0.98, 2.5, 4.4, 5.7], "RPBE": [-0.72, 0.95, 2.9, 4.7, 6.0], "bonds_at_the_saddle": "O–C 1.96 Å", "log10_prefactor": 13.0}, {"step": "CO2* → CO2(g)", "times": "2", "rev-vdW-DF2": [0.17, 0.17, 12.3, 12.5, 12.6], "r²SCAN+rVV10": [0.26, 0.26, 11.4, 11.7, 11.9], "optB88-vdW": [0.23, 0.23, 11.7, 12.0, 12.2], "RPBE": [-0.1, 0.0, 13.0, 13.1, 13.1], "log10_prefactor": 14.0}, {"step": "CH2* → CH* + H*", "rev-vdW-DF2": [-0.62, 0.18, 12.1, 12.3, 12.4], "r²SCAN+rVV10": [-0.77, 0.08, 13.0, 13.1, 13.1], "optB88-vdW": [-0.5, 0.28, 11.0, 11.3, 11.6], "RPBE": [-0.52, 0.27, 11.2, 11.5, 11.7], "bonds_at_the_saddle": "C–H 1.35 Å", "log10_prefactor": 13.9}, {"step": "Pt(CH3)* + H* → Pt* + CH4*", "note": "Its top is the highest of several saddles.", "rev-vdW-DF2": [0.35, 0.47, 7.8, 8.8, 9.5], "r²SCAN+rVV10": [0.49, 0.62, 6.2, 7.5, 8.4], "optB88-vdW": [0.21, 0.42, 8.3, 9.2, 9.9], "RPBE": [0.16, 0.35, 9.1, 9.8, 10.4], "bonds_at_the_saddle": "Pt–C 2.13 Å, C–H 1.56 Å", "log10_prefactor": 12.9}, {"step": "CH4* → CH4(g)", "rev-vdW-DF2": [0.15, 0.15, 11.4, 11.5, 11.6], "r²SCAN+rVV10": [0.21, 0.21, 10.8, 11.0, 11.1], "optB88-vdW": [0.19, 0.19, 11.0, 11.1, 11.2], "RPBE": [-0.11, 0.0, 13.0, 13.1, 13.1], "log10_prefactor": 12.9}, {"step": "H* + O* → OH*", "times": "1/2", "rev-vdW-DF2": [0.03, 1.01, 2.4, 4.3, 5.7], "r²SCAN+rVV10": [0.15, 1.2, 0.3, 2.6, 4.2], "optB88-vdW": [-0.04, 0.97, 2.8, 4.7, 6.0], "RPBE": [-0.11, 0.94, 3.2, 5.0, 6.2], "bonds_at_the_saddle": "O–H 1.64 Å", "log10_prefactor": 13.2}, {"step": "OH* + H* → H2O*", "times": "1/2", "rev-vdW-DF2": [-0.59, 0.3, 9.9, 10.5, 10.9], "r²SCAN+rVV10": [-0.45, 0.45, 8.3, 9.2, 9.8], "optB88-vdW": [-0.66, 0.25, 10.4, 10.9, 11.3], "RPBE": [-0.82, 0.18, 11.2, 11.5, 11.8], "bonds_at_the_saddle": "O–H 1.67 Å", "log10_prefactor": 13.1}, {"step": "H2O* → H2O(g)", "times": "1/2", "rev-vdW-DF2": [0.4, 0.4, 11.0, 11.5, 11.9], "r²SCAN+rVV10": [0.54, 0.54, 9.5, 10.3, 10.8], "optB88-vdW": [0.41, 0.41, 10.9, 11.5, 11.8], "RPBE": [-0.01, 0.0, 13.0, 13.1, 13.1], "log10_prefactor": 15.1}, {"step": "Pt* → Pt(s)", "reaction_energy_eV": {"rev-vdW-DF2": -1.16, "r²SCAN+rVV10": -1.13, "optB88-vdW": -1.11, "RPBE": -1.03}}]}, {"dose": "O3", "sum": "5 O3(g) + CH* → CO2(g) + 5 O2(g) + 1/2 H2O(g) + 5/2 O*", "steps": [{"step": "O3(g) → O3*", "times": "5", "rev-vdW-DF2": [-1.86, 0.0, 5.1, 5.0, 5.0], "r²SCAN+rVV10": [-2.28, 0.0, 5.1, 5.0, 5.0], "optB88-vdW": [-1.93, 0.0, 5.1, 5.0, 5.0], "RPBE": [-1.02, 0.0, 5.1, 5.0, 5.0]}, {"step": "O3* → O2* + O*, with no saddle by assumption", "times": "5", "note": "Many starts of O3* fell apart as they relaxed on the learned potential PET-MAD, so the simulation lets it split and rejoin with no saddle, beside any path that has one. DFT didn't test that.", "reaction_energy_eV": {"rev-vdW-DF2": -1.66, "r²SCAN+rVV10": -1.98, "optB88-vdW": -1.62, "RPBE": -1.3}}, {"step": "O2* → O2(g)", "times": "5", "rev-vdW-DF2": [0.86, 0.86, 8.1, 9.6, 10.6], "r²SCAN+rVV10": [0.94, 0.94, 7.3, 8.9, 10.1], "optB88-vdW": [0.85, 0.85, 8.3, 9.8, 10.8], "RPBE": [0.02, 0.02, 13.0, 13.1, 13.1], "log10_prefactor": 17.2}, {"step": "CH* + O* → HCO*", "rev-vdW-DF2": [-0.27, 1.68, -4.6, -1.5, 0.7], "r²SCAN+rVV10": [0.0, 1.9, -6.9, -3.4, -0.9], "optB88-vdW": [-0.39, 1.69, -4.7, -1.5, 0.7], "RPBE": [-0.67, 1.65, -4.2, -1.2, 1.0], "bonds_at_the_saddle": "C–O 1.88 Å", "log10_prefactor": 13.3}, {"step": "HCO* → CO* + H*", "rev-vdW-DF2": [-1.01, 0.27, 10.5, 10.8, 11.0], "r²SCAN+rVV10": [-1.18, 0.26, 10.6, 10.9, 11.1], "optB88-vdW": [-0.87, 0.32, 9.9, 10.3, 10.6], "RPBE": [-0.85, 0.33, 9.9, 10.3, 10.6], "bonds_at_the_saddle": "C–H 1.26 Å", "log10_prefactor": 13.2}, {"step": "CO* + O* → CO2*", "values": "as above"}, {"step": "CO2* → CO2(g)", "values": "as above"}, {"step": "H* + O* → OH*", "times": "1/2", "values": "as above"}, {"step": "OH* + H* → H2O*", "times": "1/2", "values": "as above"}, {"step": "H2O* → H2O(g)", "times": "1/2", "values": "as above"}]}]}, "competing_reactions": {"fastest_steps_of_each_reactant_and_ligand": {"Pt(CH3)2(CO)2*": [{"step": "Pt(CH3)2(CO)2* → Pt(CH3)2(CO)* + CO*", "values": "as above"}, {"step": "Pt(CH3)2(CO)2* → Pt(CH3)(CO)2* + CH3*", "rev-vdW-DF2": [-0.27, 0.73, 5.4, 6.6, 7.5], "r²SCAN+rVV10": [-0.44, 0.62, 6.5, 7.6, 8.3], "optB88-vdW": [-0.19, 0.81, 4.5, 5.9, 6.9], "RPBE": [-0.17, 0.99, 2.6, 4.4, 5.6], "bonds_at_the_saddle": "Pt–C 2.30 Å", "log10_prefactor": 13.1}, {"step": "Pt(CH3)2(CO)2* + H* → Pt(CH3)(CO)2* + CH4*", "rev-vdW-DF2": [-0.14, 0.83, 4.7, 6.3, 7.4], "r²SCAN+rVV10": [-0.14, 0.89, 4.0, 5.7, 6.9], "optB88-vdW": [-0.16, 0.85, 4.4, 6.0, 7.2], "RPBE": [-0.38, 0.86, 4.4, 6.0, 7.1], "bonds_at_the_saddle": "Pt–C 2.30 Å, C–H 1.54 Å", "log10_prefactor": 13.6}, {"step": "Pt(CH3)2(CO)2* → Pt(CH3)2(CO)2(g)", "rev-vdW-DF2": [2.74, 2.74, -10.2, -5.3, -1.9], "r²SCAN+rVV10": [3.23, 3.23, -15.4, -9.6, -5.5], "optB88-vdW": [2.74, 2.74, -10.3, -5.3, -1.9], "RPBE": [1.11, 1.11, 7.2, 9.0, 10.3], "log10_prefactor": 18.8}], "O3*": [{"step": "O3* → O2* + O*", "rev-vdW-DF2": [-1.66, 0.07, 11.7, 11.8, 11.9], "r²SCAN+rVV10": [-1.98, 0.06, 11.8, 11.9, 12.0], "optB88-vdW": [-1.62, 0.09, 11.5, 11.7, 11.8], "RPBE": [-1.3, 0.12, 11.2, 11.4, 11.6], "bonds_at_the_saddle": "O–O 1.45 Å", "log10_prefactor": 12.5}, {"step": "O3* → O3(g)", "rev-vdW-DF2": [1.86, 1.86, -2.6, 0.7, 3.0], "r²SCAN+rVV10": [2.28, 2.28, -7.1, -3.0, -0.1], "optB88-vdW": [1.93, 1.93, -3.4, 0.1, 2.5], "RPBE": [1.02, 1.02, 6.3, 8.1, 9.3], "log10_prefactor": 17.0}], "CH3*": [{"step": "CH3* → CH2* + H*", "rev-vdW-DF2": [0.09, 0.7, 5.6, 6.7, 7.5], "r²SCAN+rVV10": [-0.02, 0.63, 6.4, 7.3, 8.0], "optB88-vdW": [0.22, 0.83, 4.2, 5.6, 6.5], "RPBE": [0.28, 0.88, 3.7, 5.2, 6.2], "bonds_at_the_saddle": "C–H 1.54 Å", "log10_prefactor": 12.9}, {"step": "CH3* + O* → CH2* + OH*", "rev-vdW-DF2": [0.12, 1.46, -2.0, 0.5, 2.2], "r²SCAN+rVV10": [0.13, 1.6, -3.4, -0.7, 1.2], "optB88-vdW": [0.19, 1.54, -2.8, -0.2, 1.6], "RPBE": [0.17, 1.55, -2.8, -0.2, 1.6], "bonds_at_the_saddle": "C–H 1.36 Å, H–O 1.22 Å", "log10_prefactor": 13.3}, {"step": "CH3* → CH3(g)", "rev-vdW-DF2": [2.28, 2.28, -7.2, -3.2, -0.5], "r²SCAN+rVV10": [2.24, 2.24, -6.8, -2.9, -0.2], "optB88-vdW": [2.25, 2.25, -6.9, -3.0, -0.3], "RPBE": [1.75, 1.75, -1.6, 1.4, 3.5], "log10_prefactor": 16.8}], "CO*": [{"step": "CO* → CO(g)", "rev-vdW-DF2": [1.92, 1.92, -3.7, -0.2, 2.2], "r²SCAN+rVV10": [2.15, 2.15, -6.1, -2.2, 0.5], "optB88-vdW": [1.82, 1.82, -2.6, 0.7, 2.9], "RPBE": [1.41, 1.41, 1.8, 4.3, 6.0], "log10_prefactor": 16.7}, {"step": "CO* → C* + O*", "rev-vdW-DF2": [1.74, 3.55, -25.0, -18.5, -13.9], "r²SCAN+rVV10": [1.47, 3.54, -24.9, -18.4, -13.8], "optB88-vdW": [1.81, 3.63, -25.8, -19.2, -14.5], "RPBE": [2.13, 3.86, -28.3, -21.2, -16.2], "bonds_at_the_saddle": "C–O 1.90 Å", "log10_prefactor": 12.7}]}, "the_precursor_alone": {"about": "One dose and purge of the precursor on the clean face at 400 °C, in rev-vdW-DF2's simulation.", "gases_given_off_less_taken_up_per_nm2": {"CO(g)": 50000, "H2(g)": 35000, "C2H2(g)": 20000, "CH4(g)": 10000, "CH3(g)": 37, "C2H4(g)": 13}, "left_on_each_nm2": {"C*": 3.7, "C2*": 0.81, "CHC*": 0.075}, "one_of_its_routes": "Pt(CH3)2(CO)2(g) → Pt(s) + 1/2 C2H2(g) + 2 CO(g) + 1/2 H2(g) + CH4(g)", "steps": [{"step": "Pt(CH3)2(CO)2(g) → Pt(CH3)2(CO)2*", "values": "as above"}, {"step": "Pt(CH3)2(CO)2* → Pt(CH3)2(CO)* + CO*", "values": "as above"}, {"step": "Pt(CH3)2(CO)* → Pt(CH3)2* + CO*", "values": "as above"}, {"step": "Pt(CH3)2* → Pt(CH3)* + CH3*", "note": "Its lowest proposed path had no saddle. Any further barrier is the height of a pose on that path over the lowest one.", "rev-vdW-DF2": [-0.04, 0.41, 8.5, 9.1, 9.6], "r²SCAN+rVV10": [-0.14, 0.34, 9.2, 9.8, 10.2], "optB88-vdW": [-0.01, 0.45, 8.0, 8.8, 9.3], "RPBE": [0.06, 0.61, 6.4, 7.4, 8.2], "log10_prefactor": 12.8}, {"step": "CO* → CO(g)", "times": "2", "values": "as above"}, {"step": "CH3* → CH2* + H*", "values": "as above"}, {"step": "CH2* → CH* + H*", "values": "as above"}, {"step": "Pt(CH3)* + H* → Pt* + CH4*", "values": "as above"}, {"step": "CH4* → CH4(g)", "values": "as above"}, {"step": "2 CH* → C2H2*", "times": "1/2", "note": "Its lowest proposed path had no saddle. Any further barrier is the height of a pose on that path over the lowest one.", "rev-vdW-DF2": [0.65, 1.58, -3.9, -0.9, 1.2], "r²SCAN+rVV10": [0.79, 1.68, -5.0, -1.8, 0.4], "optB88-vdW": [0.61, 1.58, -3.9, -0.9, 1.2], "RPBE": [0.66, 1.61, -4.2, -1.2, 0.9], "log10_prefactor": 13.0}, {"step": "C2H2* → C2H2(g)", "times": "1/2", "rev-vdW-DF2": [2.7, 2.7, -10.9, -6.0, -2.6], "r²SCAN+rVV10": [3.07, 3.07, -14.9, -9.3, -5.4], "optB88-vdW": [2.54, 2.54, -9.2, -4.6, -1.4], "RPBE": [1.91, 1.91, -2.5, 0.9, 3.3], "log10_prefactor": 17.7}, {"step": "2 H* → H2*, with no saddle by assumption", "times": "1/2", "note": "Many starts of H2* fell apart as they relaxed on the learned potential PET-MAD, so the simulation lets it split and rejoin with no saddle, beside any path that has one. DFT didn't test that.", "reaction_energy_eV": {"rev-vdW-DF2": 0.86, "r²SCAN+rVV10": 1.13, "optB88-vdW": 0.69, "RPBE": 0.65}}, {"step": "H2* → H2(g)", "times": "1/2", "rev-vdW-DF2": [0.06, 0.06, 11.6, 11.6, 11.5], "r²SCAN+rVV10": [0.08, 0.08, 11.4, 11.4, 11.3], "optB88-vdW": [0.07, 0.07, 11.5, 11.5, 11.4], "RPBE": [-0.04, 0.0, 12.7, 12.4, 12.3], "log10_prefactor": 12.1}, {"step": "Pt* → Pt(s)", "values": "as above"}]}, "by_thermodynamics": {"about": "Each reactant's most favourable overall reaction by itself or with the film, whatever its rate, among the calculated solids and this network's gases, by rev-vdW-DF2's free energy at 300 °C.", "Pt(CH3)2(CO)2": {"reaction": "Pt(CH3)2(CO)2(g) → Pt(s) + 3/2 C(s) + CO2(g) + 3/2 CH4(g)", "electronic energy, and free energy at 200, 300 and 400 °C with each gas at 1 bar, in eV": {"rev-vdW-DF2": [-2.82, -3.36, -3.47, -3.57], "r²SCAN+rVV10": [-2.94, -3.48, -3.59, -3.69], "optB88-vdW": [-2.75, -3.29, -3.4, -3.5], "RPBE": [-2.19, -2.73, -2.84, -2.94]}, "agreement": "The functionals agree on the sign at 300 °C, where they differ by up to 0.75 eV, or 23% of its mean size."}, "O3": {"reaction": "9/4 Pt(s) + O3(g) → 3/4 Pt3O4(s)", "electronic energy, and free energy at 200, 300 and 400 °C with each gas at 1 bar, in eV": {"rev-vdW-DF2": [-4.14, -3.08, -2.87, -2.67], "r²SCAN+rVV10": [-4.86, -3.79, -3.58, -3.38], "optB88-vdW": [-4.56, -3.5, -3.29, -3.09], "RPBE": [-3.02, -1.95, -1.74, -1.54]}, "agreement": "The functionals agree on the sign at 300 °C, where they differ by up to 1.84 eV, or 64% of its mean size."}}, "decomposition_in_the_gas": {"method": "Single points in Gaussian bases in our DFT code, on PBE0-D3(BJ) structures, for the single steps that a search with the learned potential OrbMol-v2 found likeliest. Saddles have transition-state theory's rates, and bonds that break without one a ceiling, from rejoining at every collision. The rates are for 10 Pa of the vapour in 100 Pa of N2, and are forward ones alone, so less is lost where the products rejoin. Surfaces, chains and routes of several steps aren't counted, and can be far faster. Against 5 measured rates of silanes' and aluminium alkyls' eliminations at high pressure, the rates were off by a mean factor of 18.1 in ωB97M-V, 19.8 in PBE0-D3(BJ) and 86.0 in r²SCAN-D4. As free-energy barriers, in ωB97M-V, 8 differences between them of over 0.2 eV (0.68 on average) were 29% off, and 100% had the right sign. So ωB97M-V missed our pass mark (tenfold, with differences under 50% off and 85% right in sign). No transition metal's rate was checked, nor the slowing at low pressure. These rates aren't in the simulation.", "Pt(CH3)2(CO)2": {"fastest_at_400_°C": "Pt(CH3)2(CO)2 → Pt(CH3)2(CO) + CO", "log10 of a ceiling on the calculated channels' forward rate per second at 200, 300 and 400 °C": {"ωB97M-V": [2.3, 4.1, 5.1], "PBE0-D3(BJ)": [1.0, 3.3, 4.6], "r²SCAN-D4": [0.5, 3.0, 4.4], "ωB97M(2)": [1.6, 3.6, 4.8], "CCSD(T)": [2.5, 4.2, 5.2]}}, "O3": {"fastest_at_400_°C": "O3 → O2 + O", "log10 of a ceiling on the calculated channels' forward rate per second at 200, 300 and 400 °C": {"ωB97M-V": [0.5, 1.8, 2.7], "PBE0-D3(BJ)": [0.5, 1.8, 2.7], "r²SCAN-D4": [-1.4, 0.2, 1.4], "ωB97M(2)": [0.3, 1.6, 2.5], "CCSD(T)": [-1.6, 0.1, 1.3]}}}}, "simulated_growth": {"about": "Simulated every 25 °C. Growth is the metal's atoms a nm² in the last cycle, and counts from 0.15. It's unlimited, as in chemical vapour deposition, if it's over 30 or if a dose of the precursor by itself still deposits over a quarter as much after 200 to 1,900 s of it, on the shared steps, which lack any traps or routes that this cycle's add. That deposit may then still be changing, by tenfold or more. What one reactant deposits otherwise is named at about that share, and etching is a net loss of the metal. Such rates assume an endless supply of gas. Self-limited growth needn't be saturated, since the cycle may clear the residues that stop a reactant by itself. A window is where growth is self-limited, the metal's share of the deposit is within 9 at.% of the film's, the precursor doesn't go on depositing with its residues, and no foreign solid is named. One is named only if it's favoured at the end of every dose (in unlimited growth, of the precursor's), among the elements and the incomplete set of compounds, nearly all binary, that were calculated. The face also has to hold over one atom a nm² of each of its foreign elements, even if only in whole ligands, so a solid may be favoured within a window too. Of several, the one that gains most for each of its atoms is named, though another may be more stable. Wherever growth passed those tests as self-limited, up to five cycles were also run with the precursor's dose 100 times as long, and likewise with that of any co-reactant with Al or Zn. The precursor's part of a deposit is its metal, and that co-reactant's is all the rest. Unless that part was then under 4.5 atoms a nm², or under 7.5 times the usual growth, whole runs followed with the dose 10 and 100 times as long, and one that swings gives its mean. A rise from one length to the next is steep if each usual dose's length adds over 0.15 atoms a nm², and over a quarter of the usual growth. Growth doesn't count as self-limited where that part passes 45 atoms a nm² (80 for the precursor on a metal, with a co-reactant of Si or B, or with one of Al or Zn where the precursor alone deposits under 0.15) with or after a steep rise, even if it then levels off. Where the hundredfold dose gave under 45, but over 13.5 and over 22.5 times the usual growth, a dose 1,000 times as long was run too, which counts only if its own rise is steep. All those runs start from the clean face, which a longer dose can poison sooner, so a rise can be missed. The amounts are given up to 400 °C, and not for the further runs. All four functionals put every checked deposition from a halide, a carbonyl or RuO4 too far uphill, by about half of its enthalpy's mean size, so a lack of growth, or etching, may be false even where they agree.", "doubt": "The precursor's carbon has no sink in the model's main runs, so any that stays shuts the face, and limits the growth by assumption. A lack of deposition by the precursor alone, or a window's upper end, is therefore no sign that it's stable. In the other limit, if its carbon can also become graphite with no barrier, which may be too easy, the precursor alone first goes on depositing at 125 °C in rev-vdW-DF2. Only bare C atoms and chains become graphite, so any other fragments can jam the face, and delay that by over 100 K. PtO2 leaves as fast as its vapour pressure in the model allows at 425 to 650 °C in rev-vdW-DF2; 625 to 650 °C in r²SCAN+rVV10; 450 to 650 °C in optB88-vdW; 75 to 300 °C in RPBE. That rate is an upper bound, and the pressure can be several powers of ten off, so any etching, onset or end of growth there is unsure. Up to 400 °C the film is etched as PtO2 in only some functionals (125 to 400 °C in RPBE), so that may be their error. At 125 °C that gas's vapour pressure is about 1e-23 Pa in rev-vdW-DF2, 1e-33 Pa in r²SCAN+rVV10, 1e-24 Pa in optB88-vdW and 1e-4 Pa in RPBE. Near or below the simulated amounts of O*, DFT's layers rebuild the face or react, so their saturation is unsure, and a real face may go on reacting.", "rev-vdW-DF2": {"outcomes": {"50 to 150 °C": "self-limited growth", "175 to 650 °C": "unlimited growth, with solid C favoured"}, "°C": [100, 150, 200, 250, 300, 350, 400], "Pt in a cycle": [3.1, 17, 51, 400, 2500], "Pt from the precursor alone, with no sink for its carbon": [0.071, 1.4, 34, 380, 2500], "Pt from the precursor alone, if its residues can form solids, and its carbon graphite, with no barrier": [0.071, 1.4, 38, 430, 3200, 17000, 66000], "atoms a nm² in a cycle with longer doses of Pt(CH3)2(CO)2": {"150 °C": {"times as long": [1, 10, 100], "Pt": [17, 34, 200]}}, "still_changing_in_the_last_cycle": "75 and 125 °C", "C left in broken ligands by its first dose": [10, 11, 11, 11, 9.7]}, "r²SCAN+rVV10": {"outcomes": {"50 to 75 °C": "self-limited growth", "100 °C": "self-limited growth, with solid Pt3O4 favoured", "125 °C": "self-limited growth", "150 to 175 °C": "unlimited growth, with solid C favoured", "200 °C": "growth; the deposit rises steeply with a longer dose of Pt(CH3)2(CO)2, to several layers", "225 to 650 °C": "unlimited growth, with solid C favoured"}, "°C": [100, 150, 200, 250, 300, 350, 400], "Pt in a cycle": [1.8, 3.2, 27, 140, 880, 2000], "Pt from the precursor alone, with no sink for its carbon": [0.077, 1.4, 6.0, 92, 670, 1900], "Pt from the precursor alone, if its residues can form solids, and its carbon graphite, with no barrier": [0.078, 1.5, 17, 190, 1600, 10000, 52000], "atoms a nm² in a cycle with longer doses of Pt(CH3)2(CO)2": {"200 °C": {"times as long": [1, 10, 100], "Pt": [27, 160, 1400]}}, "still_changing_in_the_last_cycle": "75 °C", "C left in broken ligands by its first dose": [7.0, 12, 11, 11, 12, 10, 9.3]}, "optB88-vdW": {"outcomes": {"50 to 100 °C": "self-limited growth", "125 to 650 °C": "unlimited growth, with solid C favoured"}, "°C": [100, 150, 200, 250, 300, 350, 400], "Pt in a cycle": [12, 69, 170, 1000, 5900, 22000], "Pt from the precursor alone, with no sink for its carbon": [0.12, 3.1, 85, 940, 5900, 22000], "Pt from the precursor alone, if its residues can form solids, and its carbon graphite, with no barrier": [0.12, 3.2, 92, 1000, 6800, 32000, 90000], "atoms a nm² in a cycle with longer doses of Pt(CH3)2(CO)2": {"100 °C, where a longer dose's amounts are still changing": {"times as long": [1, 10, 100], "Pt": [12, 10, 31]}}, "C left in broken ligands by its first dose": [11, 11, 11, 11, 9.9, 6.0]}, "RPBE": {"outcomes": {"50 to 100 °C": "self-limited growth, with solid C favoured", "125 to 650 °C": "etching"}, "°C": [100, 150, 200, 250, 300, 350, 400], "Pt in a cycle": [2.9, -250, -21000, -730000, -4600000, -5800000, -6200000], "Pt from the precursor alone, with no sink for its carbon": [0.14, 0.5, 1.5, 34, 100, 380, 1100], "Pt from the precursor alone, if its residues can form solids, and its carbon graphite, with no barrier": [0.14, 1.8, 22, 180, 840, 4500, 22000], "C left in broken ligands by its first dose": [4.7, 4.4, 3.9, 6.0, 3.0, 3.1, 3.2]}, "rev-vdW-DF2, if every adsorbate crowds every other": {"50 to 100 °C": "no growth of Pt, with solid PtO2 favoured", "125 to 150 °C": "self-limited growth", "175 to 650 °C": "unlimited growth, with solid C favoured"}}, "one_simulated_cycle": {"about": "Cycle 100 of rev-vdW-DF2's simulation at 100 °C, on each nm². Only the largest amounts are given.", "doses": [{"dose": "Pt(CH3)2(CO)2", "gases_given_off_less_taken_up": {"CO2(g)": 6.2, "Pt(CH3)2(CO)2(g)": -3.1, "CH4(g)": 2.5, "H2O(g)": 2.3, "C2H2(g)": 0.23, "H2(g)": 0.1, "CO(g)": 0.015}, "left_after_its_purge": {"CH3CO*": 3.9, "O*": 2.6, "CH*": 0.81, "C2H2*": 0.78, "CH2C*": 0.37, "PtO2*": 0.13}}, {"dose": "O3", "gases_given_off_less_taken_up": {"O2(g)": 430000, "O3(g)": -290000, "CO2(g)": 3.2, "H2O(g)": 1.6}, "left_after_its_purge": {"O*": 11, "CH3CO*": 3.9, "PtO2*": 0.15}}]}, "simulated_window_up_to_400_°C": {"rev-vdW-DF2": "50 to 150 °C", "r²SCAN+rVV10": "50 to 75 and 125 °C", "optB88-vdW": "50 to 100 °C", "RPBE": "none", "agreement": "The functionals disagree on whether there is one.", "rev-vdW-DF2, if every adsorbate crowds every other": "125 to 150 °C", "rev-vdW-DF2, if the steps whose tops weren't found have no barrier": "50 to 150 °C", "what the precursor's own deposition leaves of each window if its carbon can also become graphite with no barrier": {"rev-vdW-DF2": "50 to 150 °C", "r²SCAN+rVV10": "50 to 75 and 125 °C", "optB88-vdW": "50 to 100 °C"}, "caveat": "Within rev-vdW-DF2's window, a long dose of the precursor by itself favours solid C. It might go on decomposing on that solid, which the model can't show, so a real window may end far lower.", "solids_within_a_cycle": "At 100 °C rev-vdW-DF2 favours solid C after Pt(CH3)2(CO)2, by 1.50 eV an atom; and PtO2 after O3, by 0.88 eV an atom. The model keeps such atoms on top, for another dose to remove, so a real film may be less pure, or that solid.", "self-limited growth, without the window's other conditions": {"rev-vdW-DF2": "50 to 150 °C", "r²SCAN+rVV10": "50 to 125 °C", "optB88-vdW": "50 to 100 °C", "RPBE": "50 to 100 °C"}}}